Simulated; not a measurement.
{"formula": "Rb2Sn3Br8", "space_group": "C2/m", "property": "effective masses", "method": {"name": "r²SCAN+rVV10 without spin–orbit coupling or phonons, as the bare bands' conductivity masses, averaged over each edge's carriers at 300 K", "program": "The DFT code and BoltzTraP2 26.3.1", "known_error": "We have no test on bands as narrow as its holes', whose masses depend strongly on the functional, and whose real carriers often hop as small polarons, while in our tests the electrons' masses of 12 semiconductors were 8% off HSE06's."}, "notes": ["A carrier's mass is the harmonic mean over directions.", "The distance to the next band is the least at one k-point, among the states within 0.1 eV of the edge.", "Spin–orbit coupling on its heavy atoms can change the masses markedly.", "Coordinates of k are in the reciprocal axes of the conventional cell.", "The remaining notes are on the crystal's structure and ground state.", "The gap of a halide in r²SCAN+rVV10 is typically 25 to 35% too narrow, by our tests."], "structure": {"cell": {"a": 16.364, "b": 8.265, "c": 7.73, "beta": 107.7}, "sites": [["Rb", "4i", 0.2613, 0, 0.8147], ["Sn", "2a", 0, 0, 0], ["Sn", "4h", 0, 0.2465, 0.5], ["Br", "4i", 0.1239, 0, 0.3768], ["Br", "4i", 0.393, 0, 0.5527], ["Br", "8j", 0.1056, 0.2471, 0.8858]], "relaxed_in": "r²SCAN+rVV10", "starting_structure": "a calculated one from the Alexandria database"}, "values": {"electron_mass_mₑ": 0.61, "electron_masses_by_direction_mₑ": {"along b": 0.42, "along c": 0.55, "normal to the bc plane": 1.4}, "electron_density_of_states_mass_mₑ": 0.65, "effective_density_of_conduction_states_at_300_K_per_cm3": 1.3e+19, "conduction_bottom_at": "zone-boundary point k = (1, 0, 0)", "distance_to_the_next_conduction_band_eV": 0.59, "hole_mass_mₑ": 4.5, "hole_masses_by_direction_mₑ": {"along b": 2.0, "at 26° from the normal to the ab plane": 8.8, "at 4° from [10−1]": 16}, "hole_density_of_states_mass_mₑ": 10, "effective_density_of_valence_states_at_300_K_per_cm3": 8e+20, "valence_top_at": "near k = (0, 0.57, 0)", "distance_to_the_next_valence_band_eV": 0.01}, "ground_state": {"method": "r²SCAN+rVV10", "program": "dft", "energy_above_hull_meV_per_atom": 69, "magnetic_order": "none"}, "run_times": {"this_property": ["r²SCAN+rVV10 single point with band energies, 3 runs (13 atoms, 24 k-points): from 10 s (bands at 1 k-point) to 71 s (bands at 216 k-points) on 4 vCPUs, summing to 96 s.", "r²SCAN+rVV10 single point with band energies (13 atoms, 24 k-points, bands at 271 k-points): 3 s on one H100 GPU.", "r²SCAN+rVV10 single point with band energies, 2 runs (13 atoms, 24 k-points, bands at 320 k-points): 24 to 26 s each on 16 vCPUs (AMD EPYC).", "BoltzTraP2, band interpolation and Boltzmann transport (13 atoms, 5 bands, 484 irreducible k-points): 5 s on 4 vCPUs (Intel Xeon).", "Together these used 20 vCPU-minutes and 3 s of an H100."]}}